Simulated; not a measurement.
{"formula": "LaSc5In3", "space_group": "P-62m", "property": "altermagnetism and spin splitting", "method": {"name": "r²SCAN", "program": "dft", "known_error": "Its classing of a given order agreed with a second analysis for all 137 antiferromagnets in our tests, so it is as sure as the calculated order and structure."}, "notes": ["These values belong to the calculated collinear order, which may well not be the real one, and another order would have others."], "caution": "The crystal's structure or ground state is in some doubt; see the notes after the results.", "structure": {"cell": {"a": 8.917, "c": 6.407}, "sites": [["La", "2e", 0, 0, 0.2262], ["Sc", "3f", 0.3362, 0, 0], ["Sc", "3g", 0.6716, 0, 0.5], ["Sc", "4h", "1/3", "2/3", 0.255], ["In", "3f", 0.6557, 0, 0], ["In", "3g", 0.3463, 0, 0.5]], "relaxed_in": "r²SCAN", "starting_structure": "a calculated one from the Alexandria database"}, "values": {"is_altermagnet": false, "largest_spin_moment_within_a_sphere_μB": 0.3}, "ground_state": {"method": "r²SCAN", "program": "dft", "energy_above_hull_meV_per_atom": 50, "magnetic_order": "antiferromagnetic", "kind_of_order_is_decided_in_this_method": false}, "notes_on_the_results": {"notes": ["In the calculated order, spins are parallel out to 3.14 Å, and opposed in all of the Sc3–Sc3 pairs at 3.27 Å. An element's sites are numbered as they come in the structure. The real crystal's pattern can be another.", "It isn't an altermagnet, since a translation takes one spin's atoms to the other's, which makes the two spins' bands the same at every k-point. None of the orders that were searched is one.", "The remaining notes are on the crystal's structure and ground state.", "The crystal's relaxation began in space group P6_3/mcm with 18 atoms in the primitive cell, and didn't keep that symmetry.", "The magnetic order is undecided, since the lowest states are too close to rank with confidence. DFT often gives a metal weak moments that the real one lacks, so this one's may not be real."]}}